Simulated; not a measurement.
{"formula": "Na3PdIn2O6", "space_group": "C2/m", "property": "relaxed structure and formation energy", "method": {"name": "r²SCAN", "program": "dft", "known_error": "On oxides and halides in our tests, it missed measured formation enthalpies by 0.07 eV per atom and volumes by 1% on average. Its competing phases and elements may have used any of our builds. Put on one zero, their energies agreed within 0.13 meV per atom in nine of ten, but about one magnetic run in fifty ended in another state."}, "notes": ["A learned potential took the relaxation's first steps, and DFT finished it. No distortion of lower symmetry was looked for, except any that an order of spins or orbitals brings, so the crystal may be unstable against one.", "The hull is built from a list of measured and predicted phases of these elements, in the same method. Most of those were relaxed by a learned potential and then loosely by DFT, which in a few left the potential's cell as it was.", "In our tests the cohesive energies of 22 transition metals missed by 0.4 eV per atom on average, and a compound carries its elements' errors in proportion.", "A label such as Na1 counts that element's sites, in the structure's order.", "The formation energy is relative to bcc Na, fcc Pd (ferromagnetic in r²SCAN, unlike the real metal; the moments lower that metal by about 10 meV per Pd atom), tetragonal In and O₂ molecules.", "Our list of phases has no other structure of this formula, so none was compared.", "Its gap is called direct or indirect in the zone of the magnetic cell, which is twice as large as the crystal's primitive cell and folds its bands.", "r²SCAN can choose the wrong magnetic order, or give one to a crystal that really has none."], "caution": "Some of these results are doubtful; see the notes after them.", "values": {"formation_energy_eV_per_atom": -1.572, "energy_above_hull_meV_per_atom": 50, "cohesive_energy_eV_per_atom": 4.0, "band_gap_eV": 0.73, "gap_is_direct": false, "least_direct_gap_eV": 0.81, "density_g_per_cm3": 5.76, "volume_Å3_per_atom": 12.04, "magnetic_order": "antiferromagnetic", "kind_of_order_is_decided_in_this_method": true, "net_moment_μB_per_formula_unit": 0.0, "dimensions_of_bonding": 3, "is_polar": false, "nearest_neighbours_Å": {"Pd–O": 2.04, "In–O": 2.17, "Na–O": 2.37}, "neighbours": {"Na1": "6 O (4 at 2.41 and 2 at 2.49 Å) [NaO₆ octahedron, angles 84 to 96°]", "Na2": "6 O (2 at 2.37, 2 at 2.41 and 2 at 2.43 Å) [NaO₆ octahedron, angles 82 to 100°]", "Pd": "6 O (2 at 2.04 and 4 at 2.22 Å) [PdO₆ octahedron, angles 86 to 94°]", "In": "6 O (2 at 2.17, 2 at 2.20 and 2 at 2.23 Å) [InO₆ octahedron, angles 83 to 96°]", "O1": "1 Pd at 2.04 Å, 2 In at 2.23 Å and 3 Na (2 at 2.41 and 1 at 2.49 Å)", "O2": "2 In at 2.17 and 2.20 Å, 1 Pd at 2.22 Å and 3 Na (1 at 2.37, 1 at 2.41 and 1 at 2.43 Å)"}, "shortest_distances_of_other_pairs_Å": {"Na–Na": 3.16, "In–In": 3.17, "Pd–In": 3.21, "Na–Pd": 3.24, "Na–In": 3.27}, "lowest_mixture_of_other_formulas": [{"formula": "NaInO2", "space_group": "R-3m", "share_of_atoms": 0.667, "formation_energy_eV_per_atom": -1.88, "structure_is_from": "the Materials Project"}, {"formula": "Na2PdO3", "space_group": "Fddd", "share_of_atoms": 0.2, "formation_energy_eV_per_atom": -1.252, "structure_is_by_analogy": true}, {"formula": "NaPd3O4", "space_group": "Pm-3n", "share_of_atoms": 0.133, "formation_energy_eV_per_atom": -0.891, "structure_is_from": "the Materials Project"}], "energy_above_that_mixture_meV_per_atom": 50}, "structure": {"cell": {"a": 5.514, "b": 9.731, "c": 5.664, "beta": 108.07}, "sites": [["Na", "2a", 0, 0, 0], ["Na", "4g", 0, 0.3376, 0], ["Pd", "2d", 0, 0.5, 0.5], ["In", "4h", 0, 0.1693, 0.5], ["O", "4i", 0.2512, 0, 0.7021], ["O", "8j", 0.2409, 0.3331, 0.7198]], "relaxed_in": "r²SCAN", "before_relaxation": {"source": "a calculated one from the Alexandria database", "space_group": "C2/m", "cell": {"a": 5.595, "b": 9.876, "c": 5.761, "beta": 108.03}, "sites": [["Na", "2a", 0, 0, 0], ["Na", "4g", 0, 0.338, 0], ["Pd", "2d", 0, 0.5, 0.5], ["In", "4h", 0, 0.1694, 0.5], ["O", "4i", 0.251, 0, 0.7013], ["O", "8j", 0.241, 0.3331, 0.7193]]}}, "notes_on_the_results": {"notes": ["Through its 6 O, each Na shares edges with 6 Na, 2 Pd and 4 In, and corners with 2 Pd and 4 In. Through its 6 O, Pd shares edges with 6 Na and 6 In, and corners with 6 Na. Through its 6 O, In shares edges with 6 Na, 3 Pd and 3 In, and corners with 6 Na.", "Without a U, the gap in r²SCAN of a compound with moments on an open d shell can be several times too narrow."]}, "run_times": {"relaxation_and_ground_state": ["The learned potential PET-MAD, first guess at the structure, which DFT may not use (12 atoms): 11 s on 4 vCPUs (AMD EPYC).", "r²SCAN single point, 4 runs (12 atoms): from 12 s (135 k-points, light settings) to 19 s (160 k-points, spin-polarised, light settings) on 4 vCPUs (Intel Xeon), summing to 66 s.", "r²SCAN single point, 10 runs (spin-polarised): from 5 s (24 atoms, 80 k-points, light settings) to 43 s (24 atoms, 144 k-points) on 16 vCPUs, summing to 2.3 min.", "r²SCAN relaxation (12 atoms, 135 k-points, spin-polarised, 7 steps): 15 s on 16 vCPUs (Intel Xeon).", "r²SCAN single point with band energies, 3 runs (24 atoms, 144 k-points, spin-polarised): from 31 s (bands at 30 k-points) to 94 s (bands at 245 k-points) on 16 vCPUs (Intel Xeon), summing to 2.7 min.", "Together these used 89 vCPU-minutes."]}}